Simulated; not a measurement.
{"formula": "Na2LiMnH6", "space_group": "Fm-3m", "property": "Bader charges", "method": {"name": "r²SCAN, with Bader's analysis of the density", "program": "our DFT code", "known_error": "In our tests on over 100 crystals, our DFT code's and VASP's mean charges of an element differed by 0.01 e in the median, and by about 0.3 e at most, in perchlorates, where our DFT code's match a calculation with all the electrons."}, "notes": ["A Bader charge is not an oxidation state: in a salt it's usually smaller, and in an alloy it also counts how the atoms share the space.", "Our own script averages the atoms' charges, and gives any maximum of the density on a bond between two like atoms of a non-metal or metalloid to those atoms.", "The remaining notes are on the crystal's structure and ground state.", "r²SCAN can choose the wrong magnetic order, or give one to a crystal that really has none."], "caution": "The crystal's structure or ground state is in some doubt; see the notes after the results.", "structure": {"cell": {"a": 7.186}, "sites": [["Na", "8c", 0.25, 0.25, 0.25], ["Li", "4a", 0, 0, 0], ["Mn", "4b", 0.5, 0.5, 0.5], ["H", "24e", 0.2704, 0, 0]], "relaxed_in": "r²SCAN", "starting_structure": "a calculated one from the Alexandria database"}, "values": {"mean_charges_e": {"Na": 0.86, "Li": 0.88, "Mn": 0.94, "H": -0.59}, "mean_basin_volumes_Å3": {"Na": 8.8, "Li": 3.5, "Mn": 11.4, "H": 10.0}}, "ground_state": {"method": "r²SCAN", "program": "our DFT code", "energy_above_hull_meV_per_atom": 5, "magnetic_order": "antiferromagnetic"}, "notes_on_the_results": {"notes": ["The remaining notes are on the crystal's structure and ground state.", "In its magnetic order, a distortion strains the crystal by up to 1.2% and shifts atoms by up to 0.02 Å, which is averaged out in the structure that is given.", "Without a U, the gap in r²SCAN of a compound with moments on an open d shell can be several times too narrow."]}, "run_times": {"this_property": ["Our DFT code, r²SCAN single point with Bader charges (20 atoms, 200 k-points, spin-polarised): 27 s on 4 vCPUs (Intel Xeon)."]}}